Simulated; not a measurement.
{"material": "amorphous SiO₂/largely crystalline HfO₂ with an oxide layer of 75% In and 25% Ca", "family": "dipole layers between amorphous silica and largely crystalline hafnia", "design": {"dopant": "Ca", "codopant": "In", "share": 75}, "added_cations_1e14_per_cm2": {"Ca": 1.81, "In": 5.44}, "method": "Learned potentials made this structure. NEP89 quenched the two films, and PET-MAD relaxed them, and then, with every mass set to 25 u, melted the middle of the stack at 5000 K, held it at 3200 K for 4.5 ps, cooled it to 1400 K in 9 ps and then to 100 K, and relaxed it. r²SCAN at 500 eV (PAW, Γ point, dipole correction) then relaxed it for up to 12 steps, towards 0.12 eV/Å. Atoms tagged 0 stayed where the potentials put them, and those tagged 2 moved as one body. The undoped stacks' and crystalline oxides' values were calculated beforehand in the DFT code, with the same PAW files. A threshold shift is the vacuum step of a blank, which is the same stack with a layer of HfO₂, less this stack's.", "check_against_measurements": "This method missed its check: for six elements, differences between mean shifts were 0.32 V off, where 0.25 was allowed and predicting no change gives 0.44. That supports a large change's direction, and not its size. The other quantities are unchecked. No measured shift was compared for Ca. No measured shift was compared for In.", "limits": "There is no silicon channel, gate metal or fixed charge, and the layer was put at the interface by hand. The potentials have no explicit long-range electrostatics. PET-MAD's energies favour large dipoles more than r²SCAN's do, so it probably exaggerates differences between layers. The slab's free faces can set its gap. The melt's height is fixed by an assumed volume for each oxide, which the added thickness mostly repeats.", "note": "This is one small glass. Its step scatters from glass to glass by 0.6 to 1.2 V, depending on the layer, so only the mean of many is a prediction. A state's shares are as the DFT code divides it among the atoms, and another division would give other shares.", "zero_of_the_shifts": "The blank only adds HfO₂ to HfO₂, which should shift nothing, yet its vacuum step lies 0.26 ± 0.05 V from that of the stack with no layer, for an unknown cause. So the zero of these shifts is unsure by about that much, and those from the blank were mostly more negative than the measured ones.", "threshold_shift_of_all_cells_V": {"mean": -0.485, "standard_error": 0.079, "cells": 127, "mean_from_the_stack_with_no_layer": -0.219}, "r2SCAN": {"vacuum_step_hafnia_less_silica_eV": -1.824, "slab_gap_eV": 3.492, "highest_filled_state_shares": {"O": 0.95, "Si": 0.01, "Hf": 0.02, "Ca": 0.0, "In": 0.02}, "lowest_empty_state_shares": {"O": 0.55, "Si": 0.03, "Hf": 0.06, "Ca": 0.02, "In": 0.34}, "threshold_shift_V": 0.331, "largest_force_left_eV_per_angstrom": 0.1, "dopants": {"Ca": {"effective_coordination_number": 4.63, "oxygen_bond_angstrom": 2.384, "share_of_its_oxygens_on_Si": 0.67, "share_of_its_oxygens_on_Hf": 0.22}, "In": {"effective_coordination_number": 4.57, "oxygen_bond_angstrom": 2.1, "share_of_its_oxygens_on_Si": 0.61, "share_of_its_oxygens_on_Hf": 0.39}}, "Si_O_Si_bridges": 41, "oxygens_on_one_Si": 14, "O_O_bonds": 0}, "HSE06_on_that_structure": {"vacuum_step_hafnia_less_silica_eV": -1.959, "slab_gap_eV": 4.566}, "structure_from_the_learned_potentials": {"cell_angstrom": [10.5, 10.5, 29.0], "elements": "O Si Si O O Si Si O O Si O O Si O O O O O Si O O O O O O O O O Si O O Si O O O Si Si O O O Si O O O Si O O Si O O Si Si Si O Si O O O O Si O O Si Si Si O Si Si O O O O Hf Hf O Hf Hf O O O Hf Hf O O O O O O O O O O Hf O O O Hf Hf Hf O O O O O O Hf O Hf O O O O O O O O O Hf Hf Hf O O O Hf O O O Hf O O Hf Hf Hf O O Hf O O Hf O O Hf O Hf O O O O O O O Ca O In O O In In In O In In Ca", "tags": "1000101111101001001100001010101011101111000010000101110001101010001001101211121122121222121222211212211122211212112222212111111212112122221111221111111111111111111", "positions_angstrom": [[10.362, 10.473, 10.046], [2.773, 7.508, 6.115], [5.548, 6.995, 6.919], [3.584, 1.217, 7.86], [2.799, 1.1, 10.454], [3.217, 6.475, 8.626], [0.12, 6.507, 10.112], [1.287, 5.506, 10.963], [4.796, 10.126, 9.722], [6.146, 9.891, 10.589], [8.147, 2.459, 9.35], [2.497, 7.604, 7.715], [2.443, 1.388, 12.02], [8.548, 8.969, 5.957], [0.393, 4.509, 6.694], [3.402, 1.021, 13.235], [6.854, 7.806, 7.431], [10.115, 5.268, 9.057], [4.043, 1.045, 9.414], [6.216, 8.374, 11.236], [9.142, 8.653, 8.528], [6.147, 5.694, 6.158], [2.276, 0.732, 5.728], [8.913, 0.657, 7.494], [9.485, 7.032, 11.096], [10.33, 0.14, 5.35], [9.85, 2.285, 11.141], [8.212, 4.478, 7.401], [10.141, 0.724, 11.457], [4.796, 1.503, 5.578], [8.927, 4.446, 11.417], [2.027, 4.667, 6.648], [3.166, 6.856, 10.187], [8.862, 0.152, 12.271], [5.078, 2.212, 9.84], [0.05, 9.358, 8.948], [5.345, 3.8, 9.652], [4.741, 8.273, 13.764], [6.142, 0.191, 12.021], [9.831, 5.579, 16.188], [6.69, 4.342, 6.858], [7.545, 0.778, 5.234], [4.416, 7.71, 5.963], [2.776, 3.269, 6.238], [7.467, 0.886, 12.695], [5.593, 3.934, 8.001], [2.401, 5.958, 5.68], [9.656, 5.201, 7.509], [9.346, 6.672, 6.898], [7.445, 2.384, 12.1], [8.824, 0.057, 5.962], [3.038, 5.577, 11.182], [9.411, 4.686, 14.894], [0.735, 7.92, 9.547], [1.202, 10.078, 6.055], [2.55, 5.073, 8.136], [4.798, 6.534, 8.28], [3.249, 5.718, 12.732], [4.047, 4.522, 10.374], [6.364, 1.635, 5.991], [6.709, 4.197, 10.442], [6.475, 1.238, 7.573], [8.059, 3.186, 10.828], [3.366, 1.736, 6.345], [7.773, 1.135, 8.557], [0.888, 9.844, 7.646], [6.016, 7.947, 12.852], [8.456, 7.984, 7.223], [6.737, 3.186, 5.746], [6.05, 6.278, 12.71], [7.366, 10.471, 9.667], [1.851, 8.677, 5.462], [4.73, 3.399, 19.735], [4.546, 2.226, 23.34], [1.067, 4.584, 18.135], [8.038, 3.353, 19.594], [1.012, 8.508, 19.586], [2.795, 1.078, 23.764], [6.349, 2.144, 19.932], [8.014, 10.023, 18.153], [2.793, 10.143, 22.237], [6.298, 10.142, 22.235], [0.164, 3.957, 14.15], [4.546, 3.479, 21.758], [5.98, 1.418, 16.514], [6.298, 8.769, 23.705], [9.796, 8.768, 23.716], [8.057, 8.731, 21.754], [4.621, 9.812, 18.044], [2.794, 6.33, 23.766], [6.25, 9.86, 20.109], [4.546, 0.754, 21.949], [9.793, 4.888, 22.241], [8.045, 6.007, 21.946], [6.297, 1.077, 23.763], [2.809, 9.844, 20.001], [8.056, 8.576, 19.53], [4.545, 7.476, 23.337], [2.737, 5.923, 18.541], [1.038, 8.73, 21.754], [8.048, 3.481, 21.756], [9.838, 9.86, 20.075], [4.367, 7.02, 18.064], [4.208, 1.836, 18.61], [1.045, 0.758, 21.948], [2.792, 4.89, 22.244], [4.544, 6.004, 21.95], [0.901, 3.34, 19.68], [6.268, 4.711, 20.066], [6.297, 3.518, 23.711], [2.836, 4.406, 20.06], [8.048, 0.757, 21.945], [1.014, 9.793, 18.008], [9.694, 7.378, 19.586], [1.044, 3.479, 21.761], [2.791, 8.77, 23.705], [6.296, 6.329, 23.764], [8.048, 2.224, 23.339], [6.296, 4.891, 22.24], [6.27, 6.005, 18.012], [4.547, 8.729, 21.754], [8.021, 7.277, 17.487], [6.019, 6.132, 15.925], [6.286, 0.711, 18.473], [6.376, 7.391, 19.534], [9.731, 2.171, 19.802], [9.789, 4.687, 20.041], [8.047, 7.476, 23.336], [2.764, 7.268, 20.011], [9.791, 3.516, 23.715], [9.878, 0.724, 18.309], [2.782, 0.398, 18.012], [1.042, 7.478, 23.338], [1.162, 7.07, 18.052], [9.792, 6.325, 23.766], [9.796, 10.138, 22.239], [9.795, 1.073, 23.766], [1.043, 6.005, 21.95], [4.534, 8.484, 19.588], [7.983, 4.791, 18.165], [3.724, 4.095, 15.137], [9.84, 5.874, 18.16], [2.795, 3.519, 23.716], [1.045, 2.224, 23.343], [7.401, 8.264, 13.673], [7.159, 0.804, 14.255], [3.101, 1.208, 16.191], [8.175, 3.713, 15.179], [2.125, 2.973, 12.265], [9.928, 1.186, 16.414], [8.821, 5.928, 13.974], [2.012, 2.576, 14.629], [1.406, 1.74, 18.643], [7.802, 7.13, 15.381], [1.006, 0.606, 12.313], [4.638, 4.48, 17.977], [4.612, 5.785, 14.29], [8.053, 1.818, 15.847], [4.49, 2.843, 16.532], [7.982, 1.996, 18.062], [0.336, 3.908, 12.061], [7.992, 6.142, 12.06], [4.858, 0.023, 14.492]]}, "structure_after_r2SCAN": {"cell_angstrom": [10.5, 10.5, 29.0], "elements": "O Si Si O O Si Si O O Si O O Si O O O O O Si O O O O O O O O O Si O O Si O O O Si Si O O O Si O O O Si O O Si O O Si Si Si O Si O O O O Si O O Si Si Si O Si Si O O O O Hf Hf O Hf Hf O O O Hf Hf O O O O O O O O O O Hf O O O Hf Hf Hf O O O O O O Hf O Hf O O O O O O O O O Hf Hf Hf O O O Hf O O O Hf O O Hf Hf Hf O O Hf O O Hf O O Hf O Hf O O O O O O O Ca O In O O In In In O In In Ca", "tags": "1000101111101001001100001010101011101111000010000101110001101010001001101211121122121222121222211212211122211212112222212111111212112122221111221111111111111111111", "positions_angstrom": [[10.358, 10.488, 10.026], [2.773, 7.508, 6.115], [5.548, 6.995, 6.919], [3.584, 1.217, 7.86], [2.767, 1.078, 10.409], [3.217, 6.475, 8.626], [0.095, 6.534, 10.078], [1.268, 5.559, 10.918], [4.8, 10.136, 9.678], [6.142, 9.876, 10.536], [8.133, 2.481, 9.31], [2.497, 7.604, 7.715], [2.427, 1.395, 11.97], [8.548, 8.969, 5.957], [0.393, 4.509, 6.694], [3.427, 1.077, 13.156], [6.854, 7.806, 7.431], [10.115, 5.268, 9.057], [4.033, 1.05, 9.403], [6.215, 8.35, 11.138], [9.142, 8.653, 8.528], [6.147, 5.694, 6.158], [2.276, 0.732, 5.728], [8.913, 0.657, 7.494], [9.38, 7.029, 10.971], [10.33, 0.14, 5.35], [9.802, 2.26, 11.137], [8.212, 4.478, 7.401], [10.131, 0.709, 11.446], [4.796, 1.503, 5.578], [8.898, 4.413, 11.367], [2.027, 4.667, 6.648], [3.17, 6.899, 10.173], [8.857, 0.114, 12.248], [5.046, 2.229, 9.855], [0.05, 9.358, 8.948], [5.317, 3.813, 9.644], [4.652, 8.303, 13.651], [6.121, 0.123, 11.999], [9.681, 5.901, 15.93], [6.69, 4.342, 6.858], [7.545, 0.778, 5.234], [4.416, 7.71, 5.963], [2.776, 3.269, 6.238], [7.451, 0.831, 12.648], [5.593, 3.934, 8.001], [2.401, 5.958, 5.68], [9.656, 5.201, 7.509], [9.346, 6.672, 6.898], [7.383, 2.316, 12.022], [8.824, 0.057, 5.962], [3.008, 5.616, 11.146], [9.345, 4.9, 14.662], [0.744, 7.942, 9.556], [1.202, 10.078, 6.055], [2.55, 5.073, 8.136], [4.798, 6.534, 8.28], [3.186, 5.764, 12.689], [4.025, 4.556, 10.349], [6.364, 1.635, 5.991], [6.687, 4.21, 10.443], [6.475, 1.238, 7.573], [8.048, 3.144, 10.804], [3.366, 1.736, 6.345], [7.773, 1.135, 8.557], [0.888, 9.844, 7.646], [5.987, 8.028, 12.781], [8.456, 7.984, 7.223], [6.737, 3.186, 5.746], [6.02, 6.365, 12.672], [7.381, 10.487, 9.672], [1.851, 8.677, 5.462], [4.685, 3.632, 19.489], [4.499, 2.466, 23.08], [0.994, 4.835, 17.855], [7.999, 3.588, 19.344], [0.958, 8.752, 19.336], [2.748, 1.317, 23.504], [6.313, 2.396, 19.686], [7.979, 10.265, 17.897], [2.746, 10.383, 21.977], [6.251, 10.382, 21.975], [0.146, 4.161, 14.023], [4.498, 3.719, 21.498], [5.929, 1.637, 16.297], [6.251, 9.009, 23.445], [9.749, 9.008, 23.456], [8.009, 8.971, 21.493], [4.583, 10.025, 17.776], [2.746, 6.57, 23.505], [6.201, 10.1, 19.849], [4.499, 0.994, 21.689], [9.746, 5.128, 21.981], [7.998, 6.246, 21.685], [6.25, 1.317, 23.503], [2.766, 10.087, 19.752], [8.005, 8.803, 19.258], [4.498, 7.716, 23.077], [2.671, 6.178, 18.279], [0.99, 8.97, 21.493], [8.001, 3.721, 21.496], [9.792, 10.105, 19.818], [4.315, 7.247, 17.821], [4.167, 2.041, 18.42], [0.998, 0.997, 21.688], [2.745, 5.13, 21.983], [4.497, 6.244, 21.69], [0.865, 3.604, 19.414], [6.219, 4.957, 19.816], [6.25, 3.758, 23.451], [2.784, 4.661, 19.792], [8.001, 0.997, 21.685], [0.97, 10.039, 17.766], [9.662, 7.618, 19.381], [0.997, 3.719, 21.501], [2.744, 9.009, 23.445], [6.248, 6.568, 23.504], [8.001, 2.464, 23.078], [6.248, 5.13, 21.98], [6.227, 6.218, 17.823], [4.499, 8.969, 21.493], [8.002, 7.526, 17.348], [6.03, 6.329, 15.769], [6.242, 0.95, 18.243], [6.31, 7.635, 19.319], [9.7, 2.429, 19.539], [9.748, 4.938, 19.789], [8.0, 7.716, 23.076], [2.704, 7.51, 19.753], [9.744, 3.756, 23.455], [9.861, 0.968, 18.071], [2.745, 0.63, 17.796], [0.995, 7.717, 23.078], [1.098, 7.328, 17.796], [9.745, 6.565, 23.505], [9.749, 10.378, 21.978], [9.748, 1.313, 23.506], [0.996, 6.245, 21.689], [4.491, 8.715, 19.332], [7.948, 5.019, 17.926], [3.59, 4.346, 15.044], [9.773, 6.137, 17.94], [2.748, 3.759, 23.456], [0.997, 2.463, 23.083], [7.282, 8.501, 13.642], [7.161, 0.824, 14.208], [3.084, 1.417, 15.994], [8.136, 3.901, 14.974], [2.085, 2.982, 12.171], [9.951, 1.455, 16.187], [8.733, 6.077, 13.691], [1.939, 2.744, 14.516], [1.386, 1.992, 18.417], [7.85, 7.284, 15.208], [0.998, 0.613, 12.297], [4.636, 4.691, 17.739], [4.528, 6.032, 14.224], [8.037, 2.017, 15.65], [4.477, 3.06, 16.299], [7.936, 2.229, 17.823], [0.316, 3.939, 11.944], [7.824, 6.085, 11.781], [4.841, 0.081, 14.463]]}, "run_times": ["melt and quench of 2 cells with the learned potential PET-MAD, 64 runs (163 atoms): 2,152 to 5,158 s each on 4 vCPUs (AMD EPYC, Intel Xeon).", "r²SCAN relaxation, 127 runs (163 atoms): 127 to 1,056 s each on 16 vCPUs (AMD EPYC, Intel Xeon).", "HSE06 single point, 4 runs (163 atoms): 449 to 488 s each on 16 vCPUs (AMD EPYC)."]}